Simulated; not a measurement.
{"formula": "Cu2MgSiTeSe3", "space_group": "Cm", "property": "dielectric response", "method": {"name": "r²SCAN perturbation theory, at 0 K", "program": "dft"}, "notes": ["In our tests on crystals that have gaps under 1.5 eV and no Pb or Bi, the electronic permittivity was up to 40% off.", "Our six compounds of Cu had electronic permittivities 15 to 38% too high.", "The indices and the reflectance, at normal incidence, hold well below the gap and above the vibrations, and the polarisability is by Clausius and Mossotti's relation. A single permittivity is a mean over directions, and the single index and the reflectance follow from the mean electronic permittivity. The principal indices are listed lowest first, and the birefringence is their spread.", "Tensors have x along a and y in the plane of a and b, and a Born tensor is that of the atom at its site's listed position, with a row for each direction of the field. An element's sites are numbered in the structure's order.", "The listed frequencies are harmonic, at Γ and transverse, with each degenerate set given once. Stability away from Γ wasn't calculated.", "The static permittivity is for a cell that keeps its shape, so it leaves out any part from a piezoelectric strain.", "The values leave out spin–orbit coupling.", "The remaining notes are on the crystal's structure and ground state.", "r²SCAN puts Cu's and Ag's filled d levels too high, so such a compound's gap is typically 0.6 to 1.1 eV too narrow, and can close."], "caution": "Some of these results are doubtful; see the notes after them.", "structure": {"cell": {"a": 8.221, "b": 8.182, "c": 6.846, "beta": 125.95}, "sites": [["Cu", "4b", 0, 0.2374, 0], ["Mg", "2a", 0.4959, 0, 0.4671], ["Si", "2a", 0.9797, 0, 0.4823], ["Te", "2a", 0.3571, 0, 0.7535], ["Se", "2a", 0.885, 0, 0.7397], ["Se", "4b", 0.3611, 0.2746, 0.2292]], "relaxed_in": "r²SCAN", "starting_structure": "a calculated one from the Open Quantum Materials Database"}, "values": {"static_permittivity": 9.79, "electronic_permittivity": 7.74, "ionic_permittivity": 2.04, "refractive_index": 2.78, "principal_refractive_indices": [2.716, 2.749, 2.88], "birefringence": 0.164, "reflectance_below_the_gap": 0.222, "electronic_polarisability_Å3_per_formula_unit": 30.8, "static_permittivity_tensor": [[9.83, 0, -0.09], [0, 9.54, 0], [-0.09, 0, 9.99]], "electronic_permittivity_tensor": [[7.56, 0, 0.05], [0, 7.38, 0], [0.05, 0, 8.29]], "born_charges_e": [{"site": "Cu", "mean": 0.83, "tensor": [[0.92, 0.15, -0.02], [-0.12, 0.82, 0.07], [0.04, 0.01, 0.76]]}, {"site": "Mg", "mean": 2.16, "tensor": [[2.36, 0, -0.05], [0, 2.42, 0], [-0.1, 0, 1.71]]}, {"site": "Si", "mean": 2.59, "tensor": [[2.31, 0, -0.01], [0, 2.39, 0], [0.08, 0, 3.07]]}, {"site": "Te", "mean": -1.24, "tensor": [[-1.74, 0, 0.15], [0, -0.73, 0], [-0.21, 0, -1.25]]}, {"site": "Se1", "mean": -1.74, "tensor": [[-2.25, 0, 0.15], [0, -1.18, 0], [0.42, 0, -1.78]]}, {"site": "Se2", "mean": -1.73, "tensor": [[-1.26, -0.06, -0.1], [-0.04, -2.28, -0.1], [-0.13, -0.48, -1.64]]}], "infrared_active_frequencies_cm-1": [57, 61, 68, 94, 96, 111, 143, 159, 160, 167, 168, 180, 186, 197, 197, 246, 260, 272, 366, 367, 395], "permittivity_that_each_adds": [0.04, 0.01, 0.0, 0.01, 0.0, 0.01, 0.17, 0.01, 0.0, 0.02, 0.04, 0.06, 0.13, 0.03, 0.01, 0.32, 0.44, 0.16, 0.16, 0.15, 0.27], "other_optical_frequencies_cm-1": [], "highest_polar_longitudinal_frequency_cm-1": 414}, "ground_state": {"method": "r²SCAN", "program": "dft", "energy_above_hull_meV_per_atom": 49, "magnetic_order": "none"}, "notes_on_the_results": {"notes": ["The k-mesh may be coarse for the vibrations. It wasn't refined further, since a small error in their forces would change the static permittivity by under 4%.", "The least direct gap is only 1.12 eV in r²SCAN, whose gaps are usually too narrow, so the electronic permittivity and the figures that follow from it may be too large. In our tests r²SCAN's ε∞ was 7% above measurement in GaAs, but 29% in Cu₂O, whose band edge has d states.", "Of the 2.04 that the ions add to the mean permittivity, 0.44 comes from the vibration at 260 cm⁻¹ (kinetic energy 80% Mg and 20% Se), 0.32 from that at 246 cm⁻¹ (78% Mg, 11% Te and 10% Se) and 0.27 from that at 395 cm⁻¹ (83% Si and 13% Se). The lowest vibration that adds 0.1 or more is at 143 cm⁻¹ (74% Cu and 16% Se), and adds 0.17. The polar vibrations' mean frequency, weighted by what each adds and taken over inverse squares, is 235 cm⁻¹. That leaves out those under 143 cm⁻¹, which together add only 0.07.", "The lowest optical vibration's kinetic energy is 32% Te, 31% Cu and 27% Se, and the highest one's 83% Si and 13% Se."], "on_the_method": {"known_error": "In our tests against measurements, in r²SCAN, electronic permittivities over 5, in transition metals' compounds, were typically 16% too high (12 crystals), and static ones under 20 in those compounds were 13% off (10, mostly measured at room temperature)."}}, "run_times": {"this_property": ["r²SCAN DFPT Γ-point phonons, permittivity and Born charges with their ground state (8 atoms, 128 k-points, 432-point k-mesh for the density and further k-points of its own for the field's response): 2.3 min on 16 vCPUs (AMD EPYC)."]}}